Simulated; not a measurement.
{"formula": "BaLa2Te4", "space_group": "Cmcm", "property": "Bader charges", "method": {"name": "r²SCAN+rVV10, with Bader's analysis of the density", "program": "our DFT code", "known_error": "In our tests on over 100 crystals, our DFT code's and VASP's mean charges of an element differed by 0.01 e in the median, and by about 0.3 e at most, in perchlorates, where our DFT code's match a calculation with all the electrons."}, "notes": ["A Bader charge is not an oxidation state: in a salt it's usually smaller, and in an alloy it also counts how the atoms share the space.", "Our own script averages the atoms' charges, and gives any maximum of the density on a bond between two like atoms of a non-metal or metalloid to those atoms.", "The values leave out spin–orbit coupling.", "The remaining notes are on the crystal's structure and ground state.", "Without spin–orbit coupling, a narrow gap in r²SCAN+rVV10 of a compound of Sb, Te, Hg or Tl can be too wide as well as too narrow.", "With spin–orbit coupling a gap in r²SCAN+rVV10 is usually too narrow, so it needn't be nearer the real one than the gap without."], "values": {"mean_charges_e": {"Ba": 1.44, "La": 1.75, "Te": -1.23}, "mean_basin_volumes_Å3": {"Ba": 29.8, "La": 23.7, "Te": 49.5}}, "structure": {"cell": {"a": 4.644, "b": 15.161, "c": 15.645}, "sites": [["Ba", "4c", 0, 0.1117, 0.25], ["La", "8f", 0, 0.3654, 0.0671], ["Te", "4a", 0, 0, 0], ["Te", "4c", 0, 0.4468, 0.25], ["Te", "8f", 0, 0.2707, 0.6182]], "relaxed_in": "r²SCAN+rVV10", "starting_structure": "a calculated one from the Alexandria database"}, "ground_state": {"method": "r²SCAN+rVV10", "program": "our DFT code", "energy_above_hull_meV_per_atom": 46, "magnetic_order": "none"}, "notes_on_the_results": {"notes": ["The remaining notes are on the crystal's structure and ground state.", "The crystal lies 46 meV per atom above another structure of this formula, one built by analogy in space group I-42d."]}, "run_times": {"this_property": ["Our DFT code, r²SCAN+rVV10 single point with Bader charges (14 atoms, 80 k-points): 20 s on 16 vCPUs (AMD EPYC)."]}}